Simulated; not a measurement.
{"formula": "BaCO3", "space_group": "Pnma", "property": "point defect", "of": {"defect": "interstitial Ba"}, "method": {"name": "r²SCAN supercell at one k-point, searched from several starting structures in PBEsol, relaxed in VASP, given its energies by single points in our DFT code, corrected for its size, and set against HSE06's band edges", "program": "VASP 6.6.1 for the supercells' structures, with our DFT code for their energies, our DFT code for the band edges and the permittivity, and pydefect 0.10.1 for the correction", "known_error": "This sort of defect wasn't checked systematically, but donors' levels deeper than 0.1 eV were 0.4 eV from measured ones on average, and anion vacancies' 0.6 eV; formation energies were 0.5 eV off for Schottky and Frenkel pairs, nearly all in halides, and a like calculation of neutral oxygen vacancies was 0.8 eV off. All those tests but the oxygen vacancies' had VASP's energies for the supercells, and not our DFT code's. The cells weren't relaxed again in our DFT code, which would usually change the energies only slightly."}, "notes": ["Charges from +2 to −2 were calculated, in a supercell of 80 atoms whose images lie 11.0 Å apart. There, at one mean-value k-point, away from Γ, VASP relaxed eleven defect structures with PBEsol, and then, with r²SCAN, the best at each charge that the defect held. A relaxation stops, often at its first step in the second functional, once it is predicted to gain under 4 meV more in the first or 8 meV in the second, and that gain is counted. One that runs out of steps may have up to 50 meV left. The size correction (after Kumagai and Oba) uses a static permittivity of 6.9 to 7.8 by axis.", "Only its likeliest places were calculated, so a lower one may have been missed. Only the nearest neighbours are listed, so longer bonds may be left out. HSE06 often makes so wide a gap too narrow, by a few tenths of an eV or, in the widest, by over 2 eV, so levels may lie further from one edge or both than is given, and one just inside the true gap may be missed. The edges' error also passes into the formation energies of charged states, and of those with a shallow or localised carrier.", "The remaining notes are on the crystal's structure and ground state.", "The gap in r²SCAN is typically 20 to 30% too narrow, by our tests."], "caution": "Some of these results are doubtful; see the notes after them.", "values": {"host_band_gap_eV": 6.27, "stable_charges": [2, 1], "further_charges_may_be_stable": true, "transition_levels": [{"charges": "+2/+1", "above_valence_band_eV": null, "below_conduction_band_eV": null}], "formation_energy_with_fermi_level_at_valence_band_top_eV": {"+2": -3.8, "+1": null}, "formation_energy_with_fermi_level_in_mid_gap_eV": 2.47, "growth_for_these_energies": {"favours_the_defect": "most", "chemical_potentials_from_elements_at_0_K_eV": {"Ba": -2.15}, "in_equilibrium_with": ["elemental C", "solid BaO from the Materials Project"]}, "opposite_growth": {"chemical_potentials_from_elements_at_0_K_eV": {"Ba": -7.06}, "in_equilibrium_with": ["O₂ gas at 1000 K and 1 bar", "solid CO₂ from the Materials Project"], "adds_to_formation_energy_eV": 4.9}, "unpaired_electrons": {"+2": 0, "+1": 1}}, "structure": {"cell": {"a": 6.396, "b": 5.332, "c": 8.948}, "sites": [["Ba", "4c", 0.2458, 0.25, 0.0838], ["C", "4c", 0.0823, 0.25, 0.7441], ["O", "4c", 0.0892, 0.25, 0.6001], ["O", "8d", 0.0825, 0.0406, 0.8163]], "relaxed_in": "r²SCAN", "starting_structure": "a measured one from the Crystallography Open Database"}, "ground_state": {"method": "r²SCAN", "program": "our DFT code", "energy_above_hull_meV_per_atom": 0, "magnetic_order": "none"}, "notes_on_the_results": {"notes": ["Aligned by the mean electrostatic potential, HSE06's valence-band top lies 0.88 eV below r²SCAN's, and its conduction-band bottom 0.43 eV above r²SCAN's, whose gap is 4.96 eV with the supercell's settings. Unless it is said below, a deep level stays put while those edges move, so its depth changes by that edge's shift.", "The formation energies and levels are from single points in our DFT code with r²SCAN, at the same k-point, on the structures that VASP relaxed: the perfect cell's and the defect's at charges of +2, +1, 0, −1 and −2, and also as the trapped electron distorts it. The elements' energies are our DFT code's too, as the chemical potentials are. The structures, the spins, the orbitals that decide which states count and the relaxation that follows a capture are VASP's. So are r²SCAN's own gap and band edges above.", "At a charge of +2, it has 7 O at 2.45 to 2.82 Å, and 2 Ba atoms have moved 0.6 to 0.7 Å away from it. At a charge of −2, it has 6 O at 2.41 to 2.80 Å, and 4 C atoms have moved 0.7 to 0.9 Å off their sites. At a charge of +1 the defect has the localised electron. 32% of its orbital is on one C, with 51% in all on three O and 7% on one Ba nearby. The C's 3 bonds to O, of 1.29 Å, lengthen by 0.07 Å. The C moves 0.28 Å out of the plane of those three.", "At a charge of 0 it or the atoms near it can rearrange, but the best such structure that was found misses being stable by 0.26 eV where it comes nearest: it has 7 O at 2.45 to 2.83 Å, and 2 Ba atoms have moved 0.7 Å away from it.", "From its element at 0 K, whatever else that would form, it costs 2.15 eV less.", "The following capture's numbers are only for information, and aren't settled, since the energy of one of its two charges isn't. At a charge of +1 the defect can capture a hole from the valence-band top, which frees 4.09 eV. The atoms then move, by 6.5 amu^½ Å in mass-weighted distance, and give 2.24 eV to phonons, so the emission peaks at 1.86 eV. Of that relaxation, 0.32 eV is the correction for the cell's size, mostly for the ions' polarisation beyond it. The motion and its forces are only those within the cell. By the forces that set off that motion, the phonons' mean energy is 98 meV, and so the Huang–Rhys factor is 23. That makes the band 1.10 eV wide at half its height in the cold, and 1.13 eV at 300 K. The two states' parabolas cross 0.38 eV up, which is the classical barrier to capture without light. Any error in HSE06's gap passes into these energies.", "At a charge of −2 the defect has more electrons than its kind usually holds. The extra electrons may be trapped on the host's atoms beside it, and no run shows whether they would be lower if trapped far away.", "At a charge of +1 the electron is loosely trapped. In our tests such ones came out up to 1.1 eV deeper than in HSE06, so that charge's energy and levels aren't settled. A charge more negative than 0 would be unusual for this defect, and isn't counted. Whether a charge more negative than +1 is stable isn't known, since that turns on an energy that this method can't give.", "These numbers aren't settled, and are only for information. With the Fermi level at the valence-band top, the formation energy came out at 0.29 eV at a charge of +1, 5.89 eV at 0, 11.04 eV at −1 and 16.32 eV at −2. A localised carrier's energy is from an orbital of the distorted cell without it, and moves with its band edge from r²SCAN to HSE06. Counted from the valence-band top, the runs put the level (+2/+1) at 4.09 eV and the level (+1/−2) at 5.34 eV.", "O₂ is taken as no richer than at 1000 K and 1 bar, and all else is at 0 K. With the Fermi level less than 1.90 eV above the valence-band top its energy is below zero, so it would form until it had pushed the Fermi level back."]}, "run_times": {"this_property": ["Our DFT code, r²SCAN single point, 8 runs: from 11 s (20 atoms, 36 k-points) to 64 s (81 atoms, 1 k-point, spin-polarised, charged cell) on 4 vCPUs, summing to 5.0 min.", "Our DFT code, HSE06 single point (20 atoms, 24 k-points): 39 s on 16 vCPUs (AMD EPYC).", "Our DFT code, r²SCAN single point with band energies, 2 runs (20 atoms, 90 k-points): 13 s (bands at 4 k-points) and 22 s (bands at 14 k-points) on 4 vCPUs.", "Our DFT code, r²SCAN DFPT Γ-point phonons, permittivity and Born charges with their ground state (20 atoms, 36 k-points, further k-points of its own for the field's response): 31 s on 16 vCPUs (AMD EPYC).", "pydefect, finite-size charge corrections, 26 runs: 2 to 9 s each on 4 vCPUs, summing to 95 s.", "Its runs, timed or not, include those on the perfect crystal, and any on an element, but not those behind its hull of competing phases."]}}